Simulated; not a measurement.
{"formula": "Ag3HfBr8", "space_group": "C222", "property": "band gap", "method": {"name": "HSE06, without phonons or spin–orbit coupling", "program": "dft", "known_error": "In our tests HSE06 left no gap in two magnets that are measured to have one of about 1 eV or more."}, "notes": ["The calculation keeps the crystal's symmetry, so it could miss a gap that needs orbitals or charges to order, or atoms to pair.", "The remaining notes are on the crystal's structure and ground state.", "Without a U, r²SCAN+rVV10 can turn an insulating oxide or halide with moments into a metal.", "r²SCAN+rVV10 can give a metal moments that are too large, or that the real one lacks, and can choose the wrong order."], "caution": "Some of these results are doubtful; see the notes after them.", "values": {"band_gap_eV": 0.0, "sizes_of_the_largest_moments_within_atomic_spheres_μB": {"Br": 0.15, "Ag": 0.11}}, "structure": {"cell": {"a": 7.55, "b": 11.301, "c": 7.976}, "sites": [["Ag", "2a", 0, 0, 0], ["Ag", "4k", 0.25, 0.25, 0.7621], ["Hf", "2d", 0, 0, 0.5], ["Br", "4g", 0, 0.2361, 0], ["Br", "4h", 0, 0.2337, 0.5], ["Br", "8l", 0.2509, -0.005, 0.7255]], "relaxed_in": "r²SCAN+rVV10", "starting_structure": "a calculated one from the Alexandria database"}, "ground_state": {"method": "r²SCAN+rVV10", "program": "dft", "energy_above_hull_meV_per_atom": 29, "band_gap_eV": 0.0, "band_gap_with_spin_orbit_eV": 0.0, "magnetic_order": "ferromagnetic", "kind_of_order_is_decided_in_this_method": false}, "notes_on_the_results": {"notes": ["It isn't counted as a half-metal in HSE06: the majority spin has a gap of 2.71 eV, but the Fermi level lies at or beyond its lower edge.", "HSE06's run for the gap ends with other moments than the ground state's: the net moment per formula unit goes from 0.33 to 0.83 μB.", "The remaining notes are on the crystal's structure and ground state.", "The magnetic order is undecided, since a rougher run with opposed spins, which are slight within the atomic spheres, ended near or below parallel spins and wasn't followed up.", "The ground state's Fermi level lies about 0.6 eV below a gap of about 1.8 eV, with 1 hole between them for every 12 atoms."]}, "run_times": {"this_property": ["HSE06 single point with band energies (12 atoms, 48 k-points, bands at 12 k-points, spin-polarised): 52 s on 16 vCPUs (AMD EPYC).", "PBEsol+U single point (12 atoms, 8 k-points, spin-polarised): 12 s on 4 vCPUs (Intel Xeon).", "HSE06 single point (12 atoms, 48 k-points, spin-polarised): 72 s on 16 vCPUs (Intel Xeon).", "Together these used 34 vCPU-minutes."]}}